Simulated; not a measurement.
{"formula": "HfTi2O6", "space_group": "C2/m", "property": "refractive index and optical absorption", "method": {"name": "r²SCAN by independent particles, moved to HSE06's gap, without excitons, local fields, phonons or spin–orbit coupling", "program": "dft", "known_error": "In our tests on 54 crystals with direct gaps over 1.2 eV, it missed the refractive index measured below the gap by 3% on average, while Abbe numbers were about a quarter too high, and absorption near the edge was often only half the measured."}, "notes": ["The onsets share the error of HSE06's gap. In our tests on 35 oxides of early transition metals to which it gave over 4 eV, HSE06's gap was always wider than the measured one, mostly an edge of absorption, by 1.0 eV on average.", "Coordinates of k are in the reciprocal axes of the conventional cell.", "The remaining notes are on the crystal's structure and ground state.", "In a wide-gap oxide of Ti, V, Nb, Ta, Mo or W, the gap in r²SCAN is typically 0 to 15% below the measured edge of absorption, by our tests."], "values": {"refractive_index_at_long_wavelengths": 2.19, "electronic_permittivity": 4.81, "refractive_index_at_589_nm": 2.26, "refractive_index_at_589_nm_by_polarisation": {"along c": 2.19, "perpendicular to the bc plane": 2.28, "along b": 2.29}, "birefringence_at_long_wavelengths": 0.085, "birefringence_at_589_nm": 0.096, "abbe_number": 27, "onset_of_direct_absorption_at_1_per_μm_eV": 4.89, "onset_above_band_gap_eV": 0.2, "onset_of_direct_absorption_at_10_per_μm_eV": 5.12, "direct_absorption_at_589_nm_per_μm": 0, "efficiency_of_an_ideal_solar_cell_0.5_μm_thick_by_direct_absorption_percent": 0.0}, "structure": {"cell": {"a": 9.82, "b": 3.623, "c": 6.628, "beta": 118.74}, "sites": [["Hf", "2a", 0, 0, 0], ["Ti", "4i", 0.1775, 0, 0.6224], ["O", "4i", 0.0216, 0, 0.704], ["O", "4i", 0.2775, 0, 0.3984], ["O", "4i", 0.3585, 0, 0.9076]], "relaxed_in": "r²SCAN", "starting_structure": "a calculated one from the Alexandria database"}, "ground_state": {"method": "r²SCAN", "program": "dft", "energy_above_hull_meV_per_atom": 62, "magnetic_order": "none"}, "notes_on_the_results": {"notes": ["Every transition is moved up by 1.25 eV, which makes the least direct gap 4.89 eV, as in HSE06. The band gap in HSE06 is 4.70 eV, and without phonons nothing is absorbed between the two.", "The transition across r²SCAN's least direct gap, at the zone-boundary point k = (1, 0, −0.5), is allowed: its Kane energy 2|p|²/m is 2.28 eV, as a mean over polarisations. That is summed over the 2 transitions within about 0.03 eV of the lowest.", "Some polarisation reaches 1 per μm at 4.89 eV, and at 5.20 eV all of them do, a spread of 0.31 eV. The first polarisation lies along b and the last at 29° from c, 90° apart.", "Up to 12 eV, the mean ε₂, smoothed, has peaks of 7.8 at 6.1 eV and 6.9 at 9.1 eV."]}, "run_times": {"this_property": ["HSE06 single point with band energies (9 atoms, 60 k-points, bands at 8 k-points): 19 s on 16 vCPUs (AMD EPYC).", "r²SCAN single point with independent-particle optics, 2 runs (9 atoms, 192 k-points): 14 s (1 k-point for the optics, 31 empty bands) and 5.8 min (40 empty bands) on 4 vCPUs (AMD EPYC).", "Together these used 29 vCPU-minutes."]}}